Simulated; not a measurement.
{"formula": "C4H14Cl4CuN2", "space_group": "P2_1/c", "property": "Bader charges", "method": {"name": "r²SCAN+rVV10, with Bader's analysis of the density", "program": "our DFT code", "known_error": "In our tests on over 100 crystals, our DFT code's and VASP's mean charges of an element differed by 0.01 e in the median, and by about 0.3 e at most, in perchlorates, where our DFT code's match a calculation with all the electrons."}, "notes": ["Sites are numbered by element in the order of the structure's list, and are given only where an element's atoms differ by 0.05 e or more.", "A Bader charge is not an oxidation state: in a salt it's usually smaller, and in an alloy it also counts how the atoms share the space.", "Our own script averages the atoms' charges, and gives any maximum of the density on a bond between two like atoms of a non-metal or metalloid to those atoms.", "The remaining notes are on the crystal's structure and ground state.", "r²SCAN binds monovalent Cu in halides too weakly against divalent Cu and the metal, by 0.3 to 0.5 eV for each Cu atom in our tests against measurement. So it makes the real CuCl, CuBr and CuI unstable, and halides with less Cu too stable.", "Without a U, the gap in r²SCAN+rVV10 of a compound with moments on an open d shell can be several times too narrow.", "r²SCAN+rVV10 can choose the wrong magnetic order, or give one to a crystal that really has none."], "caution": "The crystal's structure or ground state is in some doubt; see the notes after the results.", "structure": {"cell": {"a": 9.113, "b": 7.496, "c": 7.492, "beta": 103.67}, "sites": [["N", "4e", 0.2227, 0.0401, 0.566], ["H", "4e", 0.1528, 0.0488, 0.6553], ["H", "4e", 0.1631, 0.5213, 0.9476], ["H", "4e", 0.2451, 0.1707, 0.5364], ["H", "4e", 0.3195, 0.6939, 0.1838], ["H", "4e", 0.4003, 0.6463, 0.892], ["H", "4e", 0.4171, 0.002, 0.7768], ["H", "4e", 0.4495, 0.1832, 0.4159], ["Cu", "2a", 0, 0, 0], ["C", "4e", 0.3608, 0.5651, 0.15], ["C", "4e", 0.4637, 0.5868, 0.0202], ["Cl", "4e", 0.0329, 0.7096, 0.7323], ["Cl", "4e", 0.255, 0.0388, 0.0562]], "relaxed_in": "r²SCAN+rVV10", "starting_structure": "a measured one from the Crystallography Open Database"}, "values": {"mean_charges_e": {"N": -1.13, "H": 0.23, "Cu": 0.99, "C": 0.15, "Cl": -0.65}, "charges_of_unlike_sites_e": {"H1": 0.48, "H2": 0.48, "H3": 0.48, "H4": 0.08, "H5": 0.03, "H6": 0.06, "H7": 0.02, "C1": 0.29, "C2": 0.02}, "mean_basin_volumes_Å3": {"N": 12.5, "H": 4.6, "Cu": 11.6, "C": 8.1, "Cl": 28.9}}, "ground_state": {"method": "r²SCAN+rVV10", "program": "our DFT code", "energy_above_hull_meV_per_atom": 46, "magnetic_order": "ferromagnetic", "kind_of_order_is_decided_in_this_method": false}, "notes_on_the_results": {"notes": ["The remaining notes are on the crystal's structure and ground state.", "The magnetic order is undecided, since the lowest states are too close to rank with confidence."]}, "run_times": {"this_property": ["Our DFT code, r²SCAN+rVV10 single point with Bader charges (50 atoms, 80 k-points, spin-polarised): 70 s on 16 vCPUs (AMD EPYC)."]}}